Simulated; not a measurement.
{"material": "amorphous SiO₂/largely crystalline HfO₂ with an oxide layer of Mg, at 3.6×10¹⁴ cations/cm²", "family": "thinner and thicker dipole layers between amorphous silica and largely crystalline hafnia", "design": {"dopant": "Mg", "codopant": null, "share": 50, "cations": 4}, "added_cations_1e14_per_cm2": {"Mg": 3.63}, "method": "Learned potentials made this structure. NEP89 quenched the two films, and PET-MAD relaxed them, and then, with every mass set to 25 u, melted the middle of the stack at 5000 K, held it at 3200 K for 4.5 ps, cooled it to 1400 K in 9 ps and then to 100 K, and relaxed it. r²SCAN in our DFT code at 500 eV (PAW, Γ point, dipole correction) then relaxed it for up to 12 steps, towards 0.12 eV/Å. Atoms tagged 0 stayed where the potentials put them, and those tagged 2 moved as one body. The undoped stacks' and crystalline oxides' values were calculated beforehand in our DFT code, with the same PAW files. A threshold shift is the vacuum step of a blank, which is the same stack with a layer of HfO₂, less this stack's. The blank's layer has as many cations as this one. What HSE06 adds to the blank is taken from a blank with eight. No cell was tested for whether bonds still join the silica to the hafnia.", "check_against_measurements": {"summary": "At these doses this method failed its check, on La, Al and Y. With 4 cations their shifts from the blank were 0.165 V off (root mean square), where predicting no shift gives 0.166, and with 12 they were 0.37 V off, against 0.29. From the stack with no layer, which wasn't the check's zero, they were 0.05 and 0.20 V off. At both doses the three came out in the measured order, and differences between them were 0.04 and 0.31 V off, against 0.26 and 0.47 for predicting none. The measured values were interpolated or scaled from other doses. The other elements, and the gap, thickness and energy, are unchecked.", "properties": {}}, "limits": "There is no silicon channel, gate metal or fixed charge, and the layer was put at the interface by hand. The potentials have no explicit long-range electrostatics. PET-MAD's energies favour large dipoles more than r²SCAN's do, so it probably exaggerates differences between layers. The slab's free faces can set its gap. The melt's height is fixed by an assumed volume for each oxide, which the added thickness mostly repeats.", "zero_of_the_shifts": "The blank only adds HfO₂ to HfO₂, which should shift nothing, yet its vacuum step lies 0.21 ± 0.05 V from that of the stack with no layer, for an unknown cause. So the zero of these shifts is unsure by about that much, and those from the blank were mostly more negative than the measured ones.", "cells": 127, "threshold_shift_V": {"mean": -0.235, "standard_error": 0.078}, "added_thickness_angstrom": {"mean": 0.779, "standard_error": 0.023}, "slab_gap_r2SCAN_plus_HSE06_opening_eV": {"mean": 4.872, "standard_error": 0.05}, "energy_per_cation_from_crystalline_oxide_eV": {"mean": 0.107, "standard_error": 0.061}, "single_cells_shifts_V": [0.18, -0.97, -0.3, -0.84, 0.79, -0.17, -1.11, -0.33, -1.28, -0.47, -0.58, 0.52, 0.03, 0.58, 0.14, 1.31, -0.59, 0.21, 1.18, -1.94, 0.97, 1.22, -0.73, 0.49, -0.35, 1.24, -0.6, -1.6, 0.28, -0.29, 0.58, 0.27, -0.99, -1.1, -0.38, -1.06, -0.1, 1.15, -0.5, 0.57, -0.77, 0.17, -1.28, 1.23, 0.77, 0.63, -0.95, -1.91, 0.42, -0.05, -0.06, -0.16, 0.22, -1.82, 0.96, -1.05, -1.0, 0.43, -0.51, -1.47, -1.61, -0.4, -0.52, -1.51, -0.03, -0.19, -0.8, -0.4, 0.36, -0.29, 1.39, 0.29, -0.3, -0.06, 0.93, -0.72, 0.41, -1.71, 0.87, -0.69, -0.5, -0.04, 0.68, -0.88, 0.93, -0.45, -0.22, 0.27, 0.43, -1.21, 0.4, -1.85, 0.07, -0.21, 0.52, 0.35, -1.99, -0.56, -2.16, 0.79, -1.39, 0.13, 1.21, -1.57, -0.86, -0.69, -1.01, -1.86, 0.05, -0.02, -0.17, -0.75, -1.43, 0.24, 0.39, -1.77, -0.6, 1.42, 1.51, -0.91, -0.45, 0.78, 0.38, -0.94, -0.28, 0.68, -0.65], "report": "Means over 127 cells, each ± its standard error. Learned potentials melted, quenched and relaxed them, and r²SCAN relaxed their middles further.\nLeft out: 1 because the gap was under 0.2 eV.\nThreshold shift from the blank: −0.24 ± 0.08 V. Single cells scatter by 0.88 V, with quartiles of −0.85, −0.22 and +0.41 V.\nThat is a dipole of −0.17 ± 0.06 D for each added cation, counted positive where the hafnia's side is positive.\nFrom the stack with no layer, the shift would be −0.02 ± 0.08 V. At this dose that zero came nearer the measurements, on the three elements that were compared.\nFormal ionic charges on the same atoms, with no electronic screening, would give −0.72 ± 0.28 V from the blank.\nIn 4 of the cells, HSE06 at fixed atoms moves the shift by −0.02 ± 0.01 V. That isn't included.\nMeasured with Mg alone, in other stacks: −0.2 V (Ritzenthaler et al., ICICDT 2015) and −0.5 V (Sato et al., VLSI Symposium 2008), both at unknown doses.\nMg: effective coordination number 4.0, with Mg–O bonds of 2.01 Å. Of its oxygens, 59% also bind Si and 63% Hf. Its depths have a standard deviation of 1.8 Å.\nAgainst the stack with no layer, Si–O–Si bridges change by −2.2 ± 0.2 a cell, and oxygens on just one Si by +4.4 ± 0.4. Against the blank, whose HfO₂ itself opens about two bridges, they change by −0.6 ± 0.2 and +1.3 ± 0.4.\nThickness added to the stack with no layer: +0.78 ± 0.02 Å. The melt was held 0.76 Å taller, by an assumed 21.0 Å³ for each added cation with its oxygen, so this thickness mostly repeats an input.\nGap of the whole slab: 4.87 ± 0.05 eV, against 5.13 in the blank. It is r²SCAN's mean of 3.81 eV, plus the 1.06 eV that HSE06 adds in 4 of the cells.\nIn r²SCAN the highest filled state lies 95% on O, with 30% in the two unmelted outer layers. In r²SCAN the lowest empty state lies 46% on Hf, 46% on O, 5% on Si, with 64% in the two unmelted outer layers. A state's shares are as our DFT code divides it among the atoms, and another division would give other shares.\nEnergy to take in a cation from MgO (space group 225, relaxed in r²SCAN in VASP): +0.11 ± 0.06 eV. It includes what the fast quench leaves in the glass.\nThe blank's layer has as many cations as this one. What HSE06 adds to the blank is taken from a blank with eight. No cell was tested for whether bonds still join the silica to the hafnia.\nr²SCAN's root mean square force on the melted atoms was 0.19 eV/Å before it relaxed them. The largest force left in a cell has a median of 0.10 eV/Å, and is at most 1.75.", "run_times": ["melt and quench of 2 cells with the learned potential PET-MAD, 64 runs (152 atoms): 2,771 to 5,399 s each on 4 vCPUs (AMD EPYC, Intel Xeon).", "r²SCAN relaxation in our DFT code, 128 runs (152 atoms): 72 to 537 s each on 16 vCPUs (AMD EPYC, Intel Xeon).", "HSE06 single point in our DFT code, 4 runs (152 atoms): 340 to 747 s each on 16 vCPUs (AMD EPYC, Intel Xeon)."]}